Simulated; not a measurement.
{"formula": "La2TeO6", "space_group": "P2_12_12_1", "property": "effective masses", "method": {"name": "r²SCAN without spin–orbit coupling or phonons, as the bare bands' conductivity masses, averaged over each edge's carriers at 300 K", "program": "The DFT code and BoltzTraP2 26.3.1", "known_error": "We have no test on bands as narrow as its holes', whose masses depend strongly on the functional, and whose real carriers often hop as small polarons, while in our tests the electrons' masses of 12 semiconductors were 8% off HSE06's."}, "notes": ["A carrier's mass is the harmonic mean over directions.", "The distance to the next band is the least at one k-point, among the states within 0.1 eV of the edge.", "Coordinates of k are in the reciprocal axes of the conventional cell.", "The remaining notes are on the crystal's structure and ground state.", "The gap in r²SCAN is typically 20 to 30% too narrow, by our tests."], "caution": "The crystal's structure or ground state is in some doubt; see the notes after the results.", "structure": {"cell": {"a": 5.527, "b": 9.481, "c": 10.396}, "sites": [["La", "4a", 0.0266, 0.1049, 0.4555], ["La", "4a", 0.0283, 0.2179, 0.8588], ["Te", "4a", 0.0407, 0.496, 0.3603], ["O", "4a", 0.0671, 0.8535, 0.0202], ["O", "4a", 0.1678, 0.9462, 0.2788], ["O", "4a", 0.176, 0.6341, 0.2472], ["O", "4a", 0.2018, 0.6371, 0.8252], ["O", "4a", 0.2157, 0.1115, 0.064], ["O", "4a", 0.2469, 0.5843, 0.491]], "relaxed_in": "r²SCAN", "starting_structure": "a calculated one from the Materials Project"}, "values": {"electron_mass_mₑ": 0.75, "electron_masses_by_direction_mₑ": {"along a": 0.68, "along c": 0.75, "along b": 0.85}, "electron_density_of_states_mass_mₑ": 0.72, "effective_density_of_conduction_states_at_300_K_per_cm3": 1.5e+19, "conduction_bottom_at": "Γ", "distance_to_the_next_conduction_band_eV": 0.4, "hole_mass_mₑ": 9.1, "hole_masses_by_direction_mₑ": {"along b": 8.0, "along a": 8.7, "along c": 11}, "hole_density_of_states_mass_mₑ": 15, "effective_density_of_valence_states_at_300_K_per_cm3": 1.5e+21, "valence_top_at": "near k = (0.28, 0, 0)", "distance_to_the_next_valence_band_eV": 0.0}, "ground_state": {"method": "r²SCAN", "program": "dft", "energy_above_hull_meV_per_atom": 0, "magnetic_order": "none"}, "notes_on_the_results": {"notes": ["The remaining notes are on the crystal's structure and ground state.", "Learned potentials relaxed some other structures of this formula and put them higher, and DFT didn't calculate them, so one may still be lower."]}, "run_times": {"this_property": ["r²SCAN single point with band energies, 5 runs (36 atoms, 24 k-points): from 31 s (bands at 28 k-points) to 3.1 min (bands at 320 k-points) on 16 vCPUs (AMD EPYC), summing to 11 min.", "r²SCAN single point with band energies (36 atoms, 24 k-points, bands at 1 k-point): 26 s on 4 vCPUs (AMD EPYC).", "BoltzTraP2, band interpolation and Boltzmann transport (36 atoms, 13 bands, 417 irreducible k-points): 6 s on 4 vCPUs (AMD EPYC).", "Together these used 2.9 vCPU-hours."]}}